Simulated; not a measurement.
{"formula": "BaAcCrO4", "space_group": "I4mm", "property": "orbital make-up of the electronic states", "method": {"name": "r²SCAN+U (U = 1 eV on Cr), with Löwdin's projections of the states", "program": "our DFT code", "known_error": "In our tests on eleven compounds of Cr to Ni, VASP's U, which acts on other orbitals than our DFT code's, gave the d states 1 to 9 points more of the valence edge, in one made the lowest empty state another band's, and moved the d states' centre up by up to 0.4 eV and the anion's p down by up to 0.6 in the five where those were compared, while another choice of orbitals often changes a share by 10 to 60% of itself."}, "notes": ["Our DFT code projects the states on free atoms' orbitals, made orthogonal by Löwdin's method, and our own script averages over energy, so counts and shares are approximate.", "A shell's centre is the mean energy of the middle 80% of its filled states, over all its element's atoms, and its marks are the means around their 10% and 90% points. Its count includes its share of the bonds, so a formally empty shell has one too.", "What a shell has below the lowest energy that is counted, as in the 2s bands of N, O and F, is left out, so its count can be short.", "Energies are from the valence-band top, and states are counted down to −12 eV, or −17 for Ba 5p. A shell may have gaps between its marks, so its centre is a mean and needn't be a level. Weight in a distant band can pull a mark far out, and the centre too.", "The U lowers the filled states of the shell that it acts on and raises the empty ones, so these figures depend on its size.", "The shares of the highest filled and the lowest empty state are means over any states that are degenerate with them. Those within 0.3 eV can differ, since a flatter band nearby can outweigh that state.", "The rest of the states lies in shells that aren't named, such as most elements' outer s, or in no orbital, as between the atoms. Most metals' empty p shells aren't projected on, so their neighbours' counts and shares take in part of that weight.", "The empty d shell of Ba is projected on for the shares, and not for the counts.", "The d shells of Ba and Ac are wide enough to take in part of the neighbours' states, so their weight in the filled states can be too high.", "The f shell of Ac is empty in the free atom, so its count is mixed in from other states, and its weight in the filled states depends much on the projection.", "r²SCAN puts the empty f levels of Ac too low, so their share of the lowest empty states can be too high.", "These states are calculated without spin–orbit coupling, which would split Ba 5p.", "The remaining notes are on the crystal's structure and ground state.", "In our tests on oxides, the gap in r²SCAN with a U missed measured ones by 0.5 eV on average, and was about as often too wide as too narrow.", "r²SCAN+U can choose the wrong magnetic order, or give one to a crystal that really has none."], "structure": {"cell": {"a": 3.97, "c": 13.023}, "sites": [["Ba", "2a", 0, 0, 0], ["Cr", "2a", 0, 0, 0.3598], ["Ac", "2a", 0, 0, 0.7182], ["O", "2a", 0, 0, 0.2016], ["O", "2a", 0, 0, 0.5209], ["O", "4b", 0, 0.5, 0.3501]], "relaxed_in": "r²SCAN+U (U = 1 eV on Cr)", "starting_structure": "a calculated one from the Alexandria database"}, "values": {"filled_shells": {"Ba 5p": {"electrons_per_atom": 5.8, "centre_eV": -10.99, "lower_mark_eV": -11.3, "upper_mark_eV": -9.3}, "Cr 3d": {"electrons_per_atom": 4.1, "centre_eV": -2.11, "lower_mark_eV": -4.4, "upper_mark_eV": -0.2}, "Ac 6d": {"electrons_per_atom": 1.1, "centre_eV": -2.94, "lower_mark_eV": -5.4, "upper_mark_eV": -1.2}, "Ac 5f": {"electrons_per_atom": 0.4, "centre_eV": -2.63, "lower_mark_eV": -6.3, "upper_mark_eV": -1.0}, "O 2p": {"electrons_per_atom": 5.0, "centre_eV": -2.46, "lower_mark_eV": -4.4, "upper_mark_eV": -0.9}}, "shares_within_0.3_eV_of_the_valence_band_top_percent": {"Cr 3d": 54, "O 2p": 38, "Ac 6d": 2, "Ba 5d": 2, "Ac 5f": 1, "the rest": 3}, "shares_within_0.3_eV_of_the_conduction_band_bottom_percent": {"Ac 6d": 40, "Ba 5d": 30, "Cr 3d": 15, "Ac 5f": 9, "O 2p": 2, "the rest": 4}, "shares_of_the_highest_filled_state_percent": {"Cr 3d": 59, "O 2p": 35, "Ac 6d": 3, "Ac 5f": 1, "Ba 5d": 1, "the rest": 1}, "shares_of_the_lowest_empty_state_percent": {"Ac 6d": 49, "Ba 5d": 37, "Ac 5f": 10, "O 2p": 1, "the rest": 4}}, "ground_state": {"method": "r²SCAN+U", "program": "our DFT code", "energy_above_hull_meV_per_atom": 0, "magnetic_order": "antiferromagnetic"}, "notes_on_the_results": {"notes": ["The highest energy at which Ba 5p holds most of the states is −10.70 eV, and the next band begins 5.00 eV above that."]}, "run_times": {"this_property": ["Our DFT code, r²SCAN+U single point with density of states, 2 runs (14 atoms, 5×5×5 k-mesh, 1,210-point k-mesh for the density of states, spin-polarised): 85 s to 1.8 min each on 16 vCPUs (Intel Xeon).", "Of these, the runs added for the analysis of the shells (methods run: r²SCAN+U) used 23 vCPU-minutes.", "Of these, the runs added for the analysis of the band edges (methods run: r²SCAN+U) used 29 vCPU-minutes.", "A calculation may also rest on runs that weren't added for it."]}}